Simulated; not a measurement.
{"property": "adsorption energy", "adsorbate": "dmbd", "adsorbate_name": "2,3-dimethyl-1,3-butadiene", "adsorbate_formula": "C6H10", "surface": "α-cristobalite SiO₂(101) with 4.9 single silanols per nm²", "series": ["Adsorption of dmbd on the metals, nitrides and oxides that meet in selective deposition, changing the surface"], "definition": "The energy of the slab with one adsorbate, less those of the relaxed clean slab and the free adsorbate, so that a negative one means binding. It has no zero-point, thermal or spin–orbit term.", "method": "Plane-wave PAW DFT, with a dipole correction and Gaussian smearing of 0.01 eV, extrapolated to none. r²SCAN+rVV10 relaxed the slabs at a cutoff of 570 eV with the Γ point. rev-vdW-DF2, RPBE-D3, HSE06-D3 and ωB97M-V are self-consistent single points on those structures, at 510 eV (570 for ωB97M-V). D3 is the dftd3 library's, with zero damping for RPBE and Becke–Johnson damping for HSE06. The free adsorbate is in a box, at Γ, relaxed from a conformer that the learned potential OrbMol chose. The DFT code's cutoffs are the middle of a smooth edge, and its single points have its search for lower electronic states. The slab's runs have no spin, and that with the adsorbate was tested for a magnetic state.", "slab": "The slab was cut from the bulk crystal, with two sheets of tetrahedra. Its lowest layers are held at the bulk's places, and their cut bonds are capped with H. Its top was annealed with the learned potential PET-MAD-S 1.6, and r²SCAN+rVV10 then chose among several forms. Its cell has 64 O, 32 Si and 16 H, and one adsorbate on one side, which is 0.61 per nm².", "search": "The learned potential PET-MAD with D3 and another learned potential proposed poses from 240 starts and 62 further moves. DFT took a few steps in 10 trials, and went on to relax 4. The search was for the whole molecule, and didn't look for its reactions, whose products may lie much lower. Starts were put in contact, so a barrier may lie between the gas and a structure here.", "known_errors": "Against 14 measured energies of small molecules on hydroxylated silica, r²SCAN+rVV10 failed our check. It missed them by 0.51 eV on average (95% of their mean), mostly binding too strongly, and changes between like cases by 0.30 eV (326%). The other methods' errors in the energies were 83% in rev-vdW-DF2, 78% in RPBE-D3, 101% in HSE06-D3 and 93% in ωB97M-V. All but one of those cases set a powder against the best site of a small patch of glass, which has deep hollows and strained Si. They leave out additions across a Si–O bond, by a rule made after the first results. On quartz, the one crystal, r²SCAN+rVV10's error was 5%. In 76 adsorptions of molecules on silicon and, less often, its oxide and nitride, mostly weak ones, the mean differences from our values corrected to CCSD(T) were 8% (0.05 eV) for r²SCAN+rVV10, 10% for rev-vdW-DF2, 12% for ωB97M-V, 15% for RPBE-D3 and 17% for HSE06-D3. In 70 random cases, two searches that were at least as thorough as this one differed by over 0.05 eV in five (by up to 1.2 eV, or about 50%), and in a sixth only one of them found a minimum with the molecule whole. So a lower structure is missed in a few per cent or more. In 25 cases, 1.3 to 2 times the area moved the energy by 0.02 eV on average (1%), and 0.19 at most. In 27 cases on nine crystalline faces, a slab half as thick again moved it by 0.01 eV on average (1%) and 0.08 at most, but on rutile TiO₂(110) the thickness moved it by up to 0.3 eV (12%).", "adsorption_energy_eV": {"r²SCAN+rVV10": -0.61, "rev-vdW-DF2": -0.55, "RPBE-D3": -0.59, "HSE06-D3": -0.66, "ωB97M-V": -0.61}, "agreement": "The 5 functionals agree on the sign. They span 0.11 eV, or 18% of r²SCAN+rVV10's value.", "log10_of_the_desorption_rate_per_s": {"about": "Only an estimate, which takes the binding energy for the barrier. Its prefactor of 1e16 per second is assumed, and could be off by two or three powers of ten. Each 0.1 eV of error in the energy is about another, and r²SCAN+rVV10 mostly binds too strongly, so the true rate is probably higher, and may lie outside the range. A reaction may come first.", "150 °C": {"r²SCAN+rVV10": 9, "range_over_the_functionals": [8, 9]}, "300 °C": {"r²SCAN+rVV10": 11, "range_over_the_functionals": [10, 11]}}, "in_r²SCAN+rVV10": {"geometry": {"about": "A bond here is a distance within 0.4 Å of the sum of two covalent radii, or 0.3 Å with H.", "binding": "No atom of it is within bonding distance of the surface, and it has no ordinary hydrogen bond.", "pair_that_comes_nearest_to_a_bond_ang": {"adsorbate C to surface H": 2.15}, "height_of_its_lowest_C_over_the_outermost_O_ang": 1.32, "largest_move_in_the_slab_but_for_H_ang": {"O": 0.33}, "shortest_distance_to_its_periodic_images_ang": 7.44}, "parts_of_the_energy_eV": {"straining_the_slab": 0.08, "straining_the_adsorbate": 0.01, "joining_the_two_in_those_shapes": -0.7}, "rVV10's_term_within_the_whole_eV": -0.3, "bader_charges_e": {"net_on_the_adsorbate's_atoms": 0.06}, "dipole_of_the_free_adsorbate_debye": 0.0, "shift_of_the_vacuum_level_on_adsorption_eV": -0.17, "structure": {"about": "In Å, from the slab's nearest atom, with z along the outward normal.", "cell_ang": [[12.857, 0.0, 0.0], [-2.052, 12.692, 0.0], [0.0, 0.0, 29.0]], "adsorbate": ["C 1.12 -3.33 1.18", "C 0.85 -2.08 1.56", "C 1.95 -1.17 2.04", "C -0.52 -1.55 1.52", "C -0.81 -0.31 1.97", "C -1.61 -2.41 0.94", "H 0.36 -4.01 0.83", "H 2.14 -3.71 1.19", "H 2.91 -1.68 1.98", "H 1.79 -0.88 3.08", "H 2.01 -0.25 1.46", "H -0.06 0.34 2.40", "H -1.83 0.07 1.93", "H -1.70 -3.36 1.48", "H -2.57 -1.90 0.99", "H -1.40 -2.65 -0.10"], "nearest_atoms_of_the_slab": ["H 0.00 0.00 0.00", "H 3.76 -0.41 -0.28", "O -0.03 -4.19 -1.76", "O 4.07 0.50 -0.32", "O 0.39 0.39 -0.80", "O -2.61 -4.34 -2.18", "O 4.24 -2.90 -0.70", "O -1.60 -5.90 -0.39", "O -1.24 -0.87 -2.56", "O -3.73 -1.02 -1.73", "Si -1.29 -5.20 -1.83", "O -5.33 -2.75 -0.40", "H -5.07 -3.68 -0.33", "O 1.11 -1.80 -2.21", "H -1.28 -6.80 -0.26", "H 5.15 -2.83 -0.38", "Si 0.27 -0.42 -2.21", "Si 1.03 -3.35 -2.66", "H 0.42 2.69 -0.32", "O 2.50 -3.96 -2.41", "Si -5.00 -2.01 -1.82", "Si -2.71 -0.23 -2.70", "Si 4.05 -3.59 -2.17"]}}, "orbital_levels_from_the_vacuum_eV": {"about": "A thin slab's edges differ from a thick crystal's, and may be those of either face. An empty level within 1.2 eV of the vacuum is left out.", "r²SCAN+rVV10": {"clean_slab_over_the_whole_zone": {"highest_filled": -8.31, "lowest_empty": -1.59}, "free_adsorbate": {"highest_filled": -5.81, "lowest_empty": -1.55}, "with_the_adsorbate_on_the_mesh": {"highest_filled": -6.24, "lowest_empty": -2.05, "shares_of_those_on_the_adsorbate": [0.94, 0.91]}}, "HSE06": {"clean_slab_over_the_whole_zone": {"highest_filled": -9.17, "lowest_empty": -1.4}, "free_adsorbate": {"highest_filled": -6.27, "lowest_empty": -1.24}, "with_the_adsorbate_on_the_mesh": {"highest_filled": -6.68, "lowest_empty": -1.67, "shares_of_those_on_the_adsorbate": [0.95, 0.9]}}}, "runs_below": "They are those on the slab with its adsorbate, and any that ran out of memory. The references' had like inputs, and are left out with their warnings. The first steps were stopped after six on purpose, which the DFT code can call a failure.", "run_times": ["relaxations with a learned potential, and not DFT (128 atoms): 67 s on one shared H100.", "search for poses with the learned potential PET-MAD-S 1.6.0 and D3 (128 atoms): 2,674 s on 16 vCPUs (AMD EPYC).", "r²SCAN+rVV10 first steps from several poses in the DFT code, 3 runs (128 atoms): 196 to 451 s each on 8 vCPUs (AMD EPYC).", "r²SCAN+rVV10 relaxation, 4 runs (128 atoms): 321 to 380 s each on 8 vCPUs (AMD EPYC).", "r²SCAN+rVV10 single point, 2 runs (128 atoms): 250 to 400 s each on 8 vCPUs (AMD EPYC).", "rev-vdW-DF2 and RPBE single points (128 atoms): 63 s on 8 vCPUs (AMD EPYC).", "HSE06 single point (128 atoms): 11 s on one H200.", "ωB97M-V single point (128 atoms): 20 s on one H200."]}